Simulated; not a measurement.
{"formula": "K3Mg2MnF9", "space_group": "P-3m1", "property": "relaxed structure and formation energy", "method": {"name": "r²SCAN+U (U = 1.7 eV on Mn)", "program": "dft", "known_error": "On oxides and halides with a U in our tests, it missed measured formation enthalpies by 0.03 eV per atom and volumes by 1% on average. Its competing phases and elements may have used any of our builds. Put on one zero, their energies agreed within 0.13 meV per atom in nine of ten, but about one magnetic run in fifty ended in another state."}, "notes": ["A learned potential took the relaxation's first steps, and DFT finished it. No distortion of lower symmetry was looked for, except any that an order of spins or orbitals brings, so the crystal may be unstable against one.", "The hull is built from a list of measured and predicted phases of these elements, in the same method. Most of those were relaxed by a learned potential and then loosely by DFT, which in a few left the potential's cell as it was.", "The energies of the metals with a U, and of O₂, F₂ and Cl₂, each have a shift that is fitted to measured formation enthalpies.", "In our tests on fluorides of Cr and Co, the method favoured the metal's higher valence by about 0.2 eV per metal atom, which bears on the energy above the hull.", "A label such as K1 counts that element's sites, in the structure's order.", "The formation energy is relative to bcc K, hcp Mg, Mn's fitted energy and F₂'s fitted energy.", "Our list of phases has no other structure of this formula, so none was compared.", "In our tests on five chlorides and bromides, the gap in r²SCAN with a U was up to 1.5 eV too narrow. We have tested no fluoride, whose gap may be several eV too narrow.", "r²SCAN+U can choose the wrong magnetic order, or give one to a crystal that really has none."], "caution": "Some of these results are doubtful; see the notes after them.", "structure": {"cell": {"a": 5.723, "c": 7.023}, "sites": [["K", "1a", 0, 0, 0], ["K", "2d", "1/3", "2/3", 0.3344], ["Mg", "2d", "1/3", "2/3", 0.841], ["Mn", "1b", 0, 0, 0.5], ["F", "3e", 0.5, 0, 0], ["F", "6i", 0.1718, 0.8282, 0.675]], "relaxed_in": "r²SCAN+U (U = 1.7 eV on Mn)", "before_relaxation": {"source": "a calculated one from the Alexandria database", "space_group": "P-3m1", "cell": {"a": 5.819, "c": 7.139}, "sites": [["K", "1a", 0, 0, 0], ["K", "2d", "1/3", "2/3", 0.3343], ["Mg", "2d", "1/3", "2/3", 0.8405], ["Mn", "1b", 0, 0, 0.5], ["F", "3e", 0.5, 0, 0], ["F", "6i", 0.1716, 0.8284, 0.6746]]}}, "values": {"formation_energy_eV_per_atom": -3.404, "energy_above_hull_meV_per_atom": 1, "band_gap_eV": 4.75, "gap_is_direct": false, "least_direct_gap_eV": 4.77, "density_g_per_cm3": 3.27, "volume_Å3_per_atom": 13.28, "magnetic_order": "ferromagnetic", "kind_of_order_is_decided_in_this_method": false, "net_moment_μB_per_formula_unit": 5.0, "dimensions_of_bonding": 3, "is_polar": false, "nearest_neighbours_Å": {"Mg–F": 1.98, "Mn–F": 2.1, "K–F": 2.85}, "neighbours": {"K1": "12 F (6 at 2.85 and 6 at 2.86 Å) [KF₁₂ cuboctahedron]", "K2": "12 F (6 at 2.86, 3 at 2.87 and 3 at 2.88 Å) [KF₁₂ cuboctahedron]", "Mg": "6 F (3 at 1.98 and 3 at 1.99 Å) [MgF₆ octahedron]", "Mn": "6 F at 2.10 Å [MnF₆ octahedron]", "F1": "2 Mg at 1.99 Å (180° apart) and 4 K (2 at 2.86 and 2 at 2.87 Å)", "F2": "1 Mg at 1.98 Å, 1 Mn at 2.10 Å and 4 K (1 at 2.85, 2 at 2.86 and 1 at 2.88 Å)"}, "shortest_distances_of_other_pairs_Å": {"K–Mg": 3.47, "K–Mn": 3.5, "Mg–Mg": 3.99}, "lowest_mixture_of_other_formulas": [{"formula": "KMgF3", "space_group": "Pm-3m", "share_of_atoms": 0.667, "formation_energy_eV_per_atom": -3.59, "structure_is_from": "the Materials Project"}, {"formula": "KMnF3", "space_group": "Pm-3m", "share_of_atoms": 0.333, "formation_energy_eV_per_atom": -3.035, "structure_is_from": "the Materials Project"}], "energy_above_that_mixture_meV_per_atom": 1}, "notes_on_the_results": {"notes": ["Another state ties with parallel spins, which are shown by convention.", "The lowest orders that were compared lie within 1 meV per magnetic atom of each other, so in this method the crystal would order only below about 10 K, if at all, unless other pairs of spins couple more strongly.", "Through its 6 F, Mg shares corners with 3 Mg (Mg–F–Mg 180°) and 3 Mn. Through its 6 F, Mn shares corners with 6 Mg. That count leaves out K.", "The relaxed crystal is itself among the listed phases, one from Alexandria.", "The magnetic order is undecided, since the lowest states are too close to rank with confidence.", "The gap depends on the order: in r²SCAN+U and on the same k-points, another state, with opposed spins and no net moment, has a gap that is 0.16 eV wider.", "Occupations of the d shells' natural orbitals, out of 1 for each spin, with U = 1.7 eV on Mn: Mn, majority 1.00 × 5 and minority 0.07 × 2, 0.03 × 3.", "The band gap is indirect, from A to Γ. Both edges of the gap belong to the majority spin. The least direct gap within one spin lies at Γ."]}, "run_times": {"relaxation_and_ground_state": ["The learned potential PET-OMat, first guess at the structure, which DFT may not use (15 atoms): 11 s on 4 vCPUs (AMD EPYC).", "r²SCAN+U single point, 5 runs (spin-polarised): from 8 s (15 atoms, 36 k-points, light settings) to 22 s (30 atoms, 24 k-points, light settings) on 4 vCPUs (Intel Xeon), summing to 72 s.", "r²SCAN+U single point, 4 runs (spin-polarised): from 8 s (15 atoms, 288 k-points) to 28 s (30 atoms, 144 k-points) on 16 vCPUs, summing to 58 s.", "r²SCAN+U relaxation (15 atoms, 4×4×4 k-mesh, spin-polarised, 6 steps): 12 s on 16 vCPUs (Intel Xeon).", "r²SCAN+U single point with band energies, 2 runs (15 atoms, 288 k-points, spin-polarised): 12 s (bands at 38 k-points) and 13 s (bands at 7 k-points) on 16 vCPUs (Intel Xeon).", "Together these used 31 vCPU-minutes."]}}